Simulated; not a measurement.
{"material": "amorphous Hf₅₈Nb₂₀Y₁₂La₁₀ oxide", "family": "amorphous high-κ oxides", "design": {"base": "Hf", "second": "Nb", "second_percent": 20, "third": "Y", "third_percent": 12, "fourth": "La", "fourth_percent": 10, "nitrogen": 0}, "nominal_atomic_percent": {"Hf": 19.4, "La": 3.34, "Nb": 6.69, "O": 66.56, "Y": 4.01}, "method": "One cell of this glass, which learned potentials quenched from the melt and DFT then relaxed. One cell's values scatter about the glass's. Springs kept the hot anions from pairing. So fast a quench leaves more disorder than a real glass has, and the composition may really crystallise or unmix. VASP then calculated the cells in r²SCAN+rVV10 at one k-point, without spin. A cell counts as relaxed if no force is over 0.15 eV/Å. A learned potential proposes how the ions follow a strain or a field, and directions in which it slides are pinned. That can leave one cell's modulus a fifth too high. The moduli are Voigt's averages, an upper bound. Neighbours are counted within 1.32 times the cation's usual distance to its three nearest anions, and their means are over the cations. The mean bond length averages each kind of bond's median. The formation energy is from the elements' crystals and molecules, whose runs had their own cutoff and k-meshes, with no correction. The electrons' responses are plain r²SCAN's. The spectrum is of independent electrons on a finer mesh, with the empty bands raised by HSE06's shift. Tauc's line is fitted where α is 30,000 to 200,000 per cm, and no gap is given where it ends well below the cells' lowest transitions. The index is at 633 nm, from ε∞ in a finite field, with that spectrum's dispersion.", "check_against_measurements": {"summary": "Against measurements on dense films and bulk glasses of oxides and oxynitrides, this method's mean error, and its root-mean-square error in a change, were: density 1% low and 5% (45 cases); Young's modulus 18% low and 21% (29 cases); index 1% high and 3% (34 cases); dielectric constant κ 3% low and 37% (76 cases); Tauc gap 13% low and 23% (31 cases, and 1 with no value). Over amorphous materials of all sorts, they were 1% high and 2% for 50 bond lengths, and 1% high and 13% for 53 coordination numbers. No formation energy or thermal conductivity was compared.", "properties": {"density": {"bar": "met", "least_change_taken_as_resolved": "12%"}, "Young's modulus": {"bar": "missed, with an error in a change of 21% (23% among films), against a bar of 11% and 64% for predicting no change", "least_change_taken_as_resolved": "26%"}, "refractive index": {"bar": "missed, with an error in a change of 4.1% among films, against a bar of 3.5% and 19% for predicting no change", "least_change_taken_as_resolved": "7%"}, "dielectric constant κ": {"bar": "missed, with an error in a change of 37% (45% among films), against a bar of 15% and 90% for predicting no change", "least_change_taken_as_resolved": "57%"}, "Tauc gap": {"bar": "missed, with an error in a change of 23%, against a bar of 9% and 39% for predicting no change", "least_change_taken_as_resolved": "26%"}, "mean bond length": {"bar": "missed, with an error in a change of 2.7% among films, against a bar of 2% and 22% for predicting no change", "least_change_taken_as_resolved": "4%"}, "mean coordination number": {"bar": "missed, with an error in a change of 13% (15% among films), against a bar of 10% and 69% for predicting no change", "least_change_taken_as_resolved": "17%"}}}, "atoms_in_the_cell": {"Hf": 19, "La": 4, "Nb": 6, "O": 65, "Y": 4}, "density_g_per_cm3": 7.228, "youngs_modulus_gpa": 85.047, "mean_coordination": 6.303, "mean_bond_length_angstrom": 2.154, "formation_energy_ev_per_atom": -3.581, "bulk_modulus_gpa": 90.012, "shear_modulus_gpa": 31.674, "failures": [], "structure_from_the_learned_potential": {"cubic_cell_side_angstrom": 11.106, "positions_angstrom": {"Hf": [[5.929, 4.49, 1.488], [3.602, 8.788, 6.273], [7.737, 3.077, 6.746], [0.224, 7.246, 5.746], [9.22, 7.347, 3.347], [5.616, 4.781, 4.799], [6.368, 8.804, 8.485], [2.571, 4.383, 4.721], [2.55, 4.017, 1.483], [4.122, 10.415, 3.29], [7.344, 4.472, 9.776], [2.361, 9.968, 0.674], [4.373, 5.858, 7.872], [10.728, 2.004, 5.973], [5.957, 7.878, 3.188], [0.831, 10.418, 6.271], [3.659, 11.08, 8.754], [9.444, 9.843, 8.216], [7.646, 6.443, 6.56]], "La": [[10.234, 5.212, 0.801], [0.313, 1.404, 2.554], [7.765, 0.058, 3.204], [2.016, 7.491, 2.889]], "Nb": [[5.211, 1.418, 0.635], [8.94, 3.595, 3.765], [4.834, 1.341, 5.557], [10.454, 4.797, 8.548], [2.334, 2.714, 7.861], [4.603, 7.005, 11.085]], "O": [[3.938, 5.452, 5.884], [9.716, 3.171, 7.285], [2.12, 3.117, 3.194], [5.805, 9.731, 2.51], [9.683, 0.37, 9.729], [6.307, 3.056, 11.025], [4.931, 9.883, 7.6], [0.556, 0.612, 4.738], [3.341, 6.749, 9.749], [9.947, 11.065, 6.686], [1.125, 8.413, 0.573], [3.751, 1.447, 7.258], [8.677, 2.025, 5.106], [7.526, 10.405, 8.79], [5.396, 0.897, 3.764], [6.172, 4.707, 6.887], [4.15, 5.173, 0.598], [2.896, 7.336, 7.422], [9.674, 10.809, 2.185], [5.957, 6.615, 1.672], [3.73, 10.816, 5.26], [9.305, 6.918, 5.476], [0.813, 3.522, 8.809], [5.827, 8.263, 10.281], [8.488, 5.368, 8.156], [2.458, 1.496, 9.472], [1.594, 3.209, 6.138], [6.464, 1.486, 6.361], [11.085, 6.051, 9.813], [2.402, 10.054, 7.457], [3.746, 8.159, 1.173], [7.323, 2.745, 8.666], [3.454, 4.1, 8.278], [9.515, 3.797, 10.05], [9.106, 2.52, 2.281], [4.339, 3.051, 5.118], [2.247, 9.949, 2.732], [0.813, 0.103, 0.492], [1.399, 5.59, 1.684], [5.771, 5.681, 9.473], [6.514, 6.601, 4.706], [7.783, 8.679, 3.603], [3.898, 0.195, 1.311], [4.407, 2.86, 1.556], [7.688, 5.061, 0.526], [11.018, 8.749, 7.117], [8.146, 8.193, 7.657], [4.104, 5.073, 3.345], [7.966, 4.547, 5.35], [5.204, 0.735, 9.96], [1.771, 8.755, 5.337], [2.913, 9.63, 9.903], [9.291, 5.332, 3.042], [0.994, 3.003, 0.675], [10.525, 8.934, 9.59], [6.689, 3.859, 3.231], [9.559, 7.51, 1.396], [0.872, 1.16, 7.432], [10.72, 3.288, 4.307], [4.266, 8.448, 4.233], [10.964, 8.027, 3.816], [6.883, 0.744, 1.051], [0.125, 5.818, 7.184], [5.702, 7.376, 7.148], [1.416, 5.975, 4.674]], "Y": [[10.289, 9.428, 0.578], [7.664, 1.095, 9.983], [0.298, 1.708, 10.054], [1.365, 7.855, 9.217]]}}, "structure_relaxed_by_dft": {"cubic_cell_side_angstrom": 11.067, "positions_angstrom": {"Hf": [[5.884, 4.474, 1.495], [3.621, 8.738, 6.265], [7.709, 3.058, 6.724], [0.247, 7.227, 5.743], [9.183, 7.335, 3.374], [5.595, 4.756, 4.78], [6.351, 8.771, 8.452], [2.55, 4.352, 4.7], [2.538, 4.008, 1.444], [4.093, 10.373, 3.257], [7.31, 4.453, 9.751], [2.34, 9.935, 0.657], [4.344, 5.843, 7.847], [10.695, 1.985, 5.949], [5.927, 7.849, 3.168], [0.862, 10.382, 6.236], [3.66, 11.037, 8.726], [9.409, 9.805, 8.171], [7.617, 6.418, 6.527]], "La": [[10.179, 5.122, 0.845], [0.33, 1.392, 2.53], [7.727, 0.029, 3.236], [1.99, 7.485, 2.884]], "Nb": [[5.207, 1.414, 0.647], [8.9, 3.576, 3.735], [4.813, 1.319, 5.534], [10.403, 4.772, 8.529], [2.346, 2.709, 7.855], [4.597, 7.004, 11.035]], "O": [[3.912, 5.427, 5.855], [9.679, 3.136, 7.272], [2.119, 3.104, 3.162], [5.793, 9.7, 2.482], [9.646, 0.342, 9.66], [6.252, 3.055, 10.98], [4.939, 9.874, 7.551], [0.591, 0.63, 4.719], [3.324, 6.732, 9.712], [9.922, 11.033, 6.626], [1.114, 8.37, 0.567], [3.741, 1.44, 7.225], [8.642, 2.001, 5.05], [7.491, 10.381, 8.729], [5.357, 0.901, 3.721], [6.138, 4.707, 6.86], [4.126, 5.154, 0.568], [2.844, 7.294, 7.386], [9.628, 10.789, 2.193], [5.934, 6.591, 1.644], [3.706, 10.767, 5.234], [9.287, 6.893, 5.478], [0.818, 3.52, 8.784], [5.81, 8.288, 10.265], [8.446, 5.335, 8.125], [2.457, 1.485, 9.45], [1.609, 3.202, 6.129], [6.462, 1.447, 6.302], [11.018, 5.997, 9.818], [2.42, 10.015, 7.426], [3.739, 8.153, 1.188], [7.265, 2.733, 8.627], [3.496, 4.067, 8.291], [9.448, 3.738, 10.018], [9.191, 2.629, 2.173], [4.326, 3.033, 5.094], [2.201, 9.956, 2.716], [0.79, 0.1, 0.464], [1.38, 5.565, 1.699], [5.767, 5.721, 9.443], [6.512, 6.573, 4.67], [7.742, 8.678, 3.639], [3.881, 0.184, 1.287], [4.383, 2.848, 1.564], [7.655, 5.028, 0.543], [11.001, 8.733, 7.113], [8.115, 8.151, 7.626], [4.129, 5.052, 3.312], [7.955, 4.534, 5.351], [5.198, 0.725, 9.931], [1.785, 8.712, 5.312], [2.912, 9.581, 9.858], [9.267, 5.329, 3.082], [0.983, 2.998, 0.653], [10.435, 8.86, 9.568], [6.698, 3.815, 3.225], [9.514, 7.475, 1.42], [0.876, 1.153, 7.422], [10.682, 3.292, 4.326], [4.254, 8.416, 4.211], [10.921, 8.041, 3.832], [6.889, 0.764, 1.066], [0.125, 5.808, 7.19], [5.633, 7.378, 7.091], [1.4, 5.945, 4.655]], "Y": [[10.226, 9.377, 0.588], [7.64, 1.094, 9.951], [0.274, 1.694, 9.995], [1.323, 7.812, 9.192]]}}, "run_times": ["melt and quench on the learned potential PET-MAD-S 1.6 (with VASP's single points, to correct its pressure), 6 runs (98 to 102 atoms): 9,888 to 12,669 s each on 4 vCPUs (AMD EPYC).", "r²SCAN+rVV10 relaxation in VASP, 6 runs (98 to 102 atoms): 501 to 990 s each on 16 vCPUs (AMD EPYC, Intel Xeon).", "r²SCAN response to a field in VASP, 4 runs (98 to 102 atoms): 2,130 to 3,770 s each on 16 vCPUs (AMD EPYC, Intel Xeon).", "r²SCAN+rVV10 force constants in VASP, 4 runs (98 to 102 atoms): 706 to 1,027 s each on 16 vCPUs (AMD EPYC, Intel Xeon).", "r²SCAN+rVV10 elastic constants in VASP, 6 runs (98 to 102 atoms): 1,049 to 4,305 s each on 16 vCPUs (AMD EPYC, Intel Xeon).", "HSE06 levels in VASP, 4 runs (98 to 102 atoms): 211 to 419 s each on 16 vCPUs (AMD EPYC, Intel Xeon).", "r²SCAN optical spectrum in VASP, 4 runs (98 to 102 atoms): 816 to 1,978 s each on 16 vCPUs (AMD EPYC, Intel Xeon)."]}